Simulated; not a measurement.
{"formula": "Rb2PuBr4Cl2", "space_group": "C2/m", "property": "band gap", "method": {"name": "HSE06, without phonons or spin–orbit coupling", "program": "dft", "known_error": "We have no test on such magnets, and in our tests on four magnetic dioxides of actinides HSE06 missed the measured gap by 0.3 eV on average."}, "notes": ["Whether the gap is direct is judged in the zone of the magnetic cell, which is twice as large as the crystal's primitive cell and folds its bands.", "Spin–orbit coupling, which is left out, splits a partly filled f shell, and may change this gap markedly.", "The remaining notes are on the crystal's structure and ground state.", "A partly filled 5f shell has several states in r²SCAN, and a calculation can end in one that is up to 0.1 eV per atom above the lowest, with another gap and another ranking of the magnetic orders.", "r²SCAN puts the filled 5f levels of plutonium too high and the empty ones too low, so the real gap may be much wider than r²SCAN's, as it was by 1.5 to 2 eV in our tests of three dioxides.", "r²SCAN+rVV10 can choose the wrong magnetic order, or give one to a crystal that really has none."], "caution": "The crystal's structure or ground state is in some doubt; see the notes after the results.", "values": {"band_gap_eV": 2.33, "gap_type": "indirect, but nearly direct", "least_direct_gap_eV": 2.35, "band_gap_with_spin_orbit_eV": null}, "structure": {"cell": {"a": 12.585, "b": 7.555, "c": 6.271, "beta": 96.12}, "sites": [["Rb", "4i", 0.3403, 0, 0.7208], ["Pu", "2a", 0, 0, 0], ["Br", "8j", 0.099, 0.258, 0.7809], ["Cl", "4i", 0.1574, 0, 0.2973]], "relaxed_in": "r²SCAN+rVV10", "starting_structure": "a calculated one from the Alexandria database"}, "ground_state": {"method": "r²SCAN+rVV10", "program": "dft", "energy_above_hull_meV_per_atom": 4, "band_gap_eV": 1.12, "band_gap_with_spin_orbit_eV": 1.19, "magnetic_order": "antiferromagnetic"}, "notes_on_the_results": {"notes": ["HSE06 with spin–orbit coupling isn't set up here for magnets. The change that the coupling makes in r²SCAN+rVV10 would leave a gap of 2.41 eV, but what it does to this partly filled shell there needn't hold in HSE06.", "The remaining notes are on the crystal's structure and ground state.", "The ground state's moments on plutonium are the spins alone, without the orbital moments that spin–orbit coupling brings. The real moments on plutonium, and their order, may be quite different, or they may vanish."]}, "run_times": {"this_property": ["HSE06 single point with band energies, 2 runs (18 atoms, 18 k-points, bands at 8 k-points, spin-polarised): 17 to 27 min each on 32 vCPUs (Intel Xeon).", "PBEsol+U single point, 2 runs (18 atoms, 6 k-points, spin-polarised): 28 to 51 s each on 4 vCPUs (Intel Xeon).", "PBEsol+U search for the lowest filling of the orbitals (18 atoms, 6 k-points, spin-polarised, light settings): 84 s on 4 vCPUs (Intel Xeon).", "Together these used 23 vCPU-hours."]}}